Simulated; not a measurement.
{"formula": "Ti4Ag3", "space_group": "I4/mmm", "property": "relaxed structure and formation energy", "method": {"name": "r²SCAN", "program": "dft", "known_error": "On alloys and other crystals with few anions or none in our tests, it missed measured formation enthalpies by 0.05 eV per atom and volumes by 1.5% on average. Its competing phases and elements may have used one too. Put on one zero, their energies agreed within 0.13 meV per atom in nine of ten, but about one magnetic run in fifty ended in another state."}, "notes": ["A learned potential took the relaxation's first steps, and DFT finished it. No distortion of lower symmetry was looked for, except any that an order of spins or orbitals brings, so the crystal may be unstable against one.", "The hull is built from a list of measured and predicted phases of these elements, in the same method. Most of those were relaxed by a learned potential and then loosely by DFT, which in a few left the potential's cell as it was.", "In our tests the cohesive energies of 22 transition metals missed by 0.4 eV per atom on average, and a compound carries its elements' errors in proportion.", "The states at the Fermi level are averaged over about 0.1 eV.", "A label such as Ti1 counts that element's sites, in the structure's order.", "The formation energy is relative to ω-Ti (lower in r²SCAN than its usual form) and fcc Ag.", "Our list of phases has no other structure of this formula, so none was compared."], "structure": {"cell": {"a": 2.905, "c": 28.381}, "sites": [["Ti", "4e", 0, 0, 0.1399], ["Ti", "4e", 0, 0, 0.4265], ["Ag", "2a", 0, 0, 0], ["Ag", "4e", 0, 0, 0.2866]], "relaxed_in": "r²SCAN", "before_relaxation": {"source": "a guess, made by putting other elements into another crystal's structure, and relaxing or resizing it with learned potentials", "space_group": "I4/mmm", "cell": {"a": 2.934, "c": 27.979}, "sites": [["Ti", "4e", 0, 0, 0.1403], ["Ti", "4e", 0, 0, 0.4264], ["Ag", "2a", 0, 0, 0], ["Ag", "4e", 0, 0, 0.2863]]}}, "values": {"formation_energy_eV_per_atom": -0.049, "energy_above_hull_meV_per_atom": 1, "cohesive_energy_eV_per_atom": 3.96, "band_gap_eV": 0.0, "states_at_fermi_level_per_eV_per_atom": 0.51, "unenhanced_sommerfeld_coefficient_mJ_per_K2_per_mol_of_atoms": 1.21, "density_g_per_cm3": 7.14, "volume_Å3_per_atom": 17.1, "magnetic_order": "none", "dimensions_of_bonding": 3, "is_polar": false, "nearest_neighbours_Å": {"Ti–Ti": 2.79, "Ag–Ag": 2.9}, "neighbours": {"Ti1": "8 Ti (4 at 2.79 and 4 at 2.90 Å) and 4 Ag at 2.93 Å [cuboctahedron]", "Ti2": "8 Ti (4 at 2.79 and 4 at 2.90 Å) and 4 Ag at 2.93 Å [cuboctahedron]", "Ag1": "4 Ag at 2.90 Å and 8 Ti at 2.93 Å [cuboctahedron]", "Ag2": "8 Ag (4 at 2.90 and 4 at 2.92 Å) and 4 Ti at 2.93 Å [cuboctahedron]"}, "lowest_mixture_of_other_formulas": [{"formula": "TiAg", "space_group": "P4/nmm", "share_of_atoms": 0.571, "formation_energy_eV_per_atom": -0.054, "structure_is_from": "the Materials Project"}, {"formula": "Ti2Ag", "space_group": "I4/mmm", "share_of_atoms": 0.429, "formation_energy_eV_per_atom": -0.043, "structure_is_from": "the Materials Project"}], "energy_above_that_mixture_meV_per_atom": 1}, "notes_on_the_results": {"notes": ["The relaxed crystal is itself among the listed phases, one built by analogy with a form of Zr₄Ag₃.", "No lower state came from starting with parallel or opposed spins."]}, "run_times": {"relaxation_and_ground_state": ["The learned potential PET-MAD, first guess at the structure, which DFT may not use (7 atoms): 13 s on 4 vCPUs (AMD EPYC).", "r²SCAN single point, 11 runs: from 7 s (7 atoms, 81 k-points, spin-polarised) to 33 s (14 atoms, 144 k-points, spin-polarised, light settings) on 4 vCPUs (AMD EPYC), summing to 3.0 min.", "r²SCAN single point (14 atoms, 196 k-points, spin-polarised, light settings): 17 s on 16 vCPUs (AMD EPYC).", "r²SCAN relaxation (7 atoms, 324 k-points, 6 steps): 17 s on 4 vCPUs (AMD EPYC).", "r²SCAN single point with band energies (7 atoms, 400 k-points, bands at 198 k-points): 19 s on 4 vCPUs (AMD EPYC).", "Together these used 20 vCPU-minutes."]}}